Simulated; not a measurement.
{"material": "amorphous SiO₂/largely crystalline HfO₂ with an oxide layer of 75% Tc and 25% Ba", "family": "dipole layers between amorphous silica and largely crystalline hafnia", "design": {"dopant": "Tc", "codopant": "Ba", "share": 25}, "added_cations_1e14_per_cm2": {"Ba": 1.81, "Tc": 5.44}, "method": "Learned potentials made this structure. NEP89 quenched the two films, and PET-MAD relaxed them, and then, with every mass set to 25 u, melted the middle of the stack at 5000 K, held it at 3200 K for 4.5 ps, cooled it to 1400 K in 9 ps and then to 100 K, and relaxed it. r²SCAN at 500 eV (PAW, Γ point, dipole correction) then relaxed it for up to 12 steps, towards 0.12 eV/Å. Atoms tagged 0 stayed where the potentials put them, and those tagged 2 moved as one body. The undoped stacks' and crystalline oxides' values were calculated beforehand in the DFT code, with the same PAW files. A threshold shift is the vacuum step of a blank, which is the same stack with a layer of HfO₂, less this stack's. In trials with Tc alone, no chain of bonds joined the silica to the hafnia in 8 of 11 cells. The shift of such a cell is that of two separate faces with the oxide between them, and not of a bonded gate stack.", "check_against_measurements": "This method missed its check: for six elements, differences between mean shifts were 0.32 V off, where 0.25 was allowed and predicting no change gives 0.44. That supports a large change's direction, and not its size. The other quantities are unchecked. No measured shift was compared for Ba. No measured shift was compared for Tc.", "limits": "There is no silicon channel, gate metal or fixed charge, and the layer was put at the interface by hand. The potentials have no explicit long-range electrostatics. PET-MAD's energies favour large dipoles more than r²SCAN's do, so it probably exaggerates differences between layers. The slab's free faces can set its gap. The melt's height is fixed by an assumed volume for each oxide, which the added thickness mostly repeats.", "note": "This is one small glass. Its step scatters from glass to glass by 0.6 to 1.2 V, depending on the layer, so only the mean of many is a prediction. A state's shares are as the DFT code divides it among the atoms, and another division would give other shares.", "zero_of_the_shifts": "The blank only adds HfO₂ to HfO₂, which should shift nothing, yet its vacuum step lies 0.26 ± 0.05 V from that of the stack with no layer, for an unknown cause. So the zero of these shifts is unsure by about that much, and those from the blank were mostly more negative than the measured ones.", "r2SCAN": {"vacuum_step_hafnia_less_silica_eV": 1.105, "slab_gap_eV": 1.009, "highest_filled_state_shares": {"O": 0.95, "Si": 0.0, "Hf": 0.05, "Ba": 0.0, "Tc": 0.0}, "lowest_empty_state_shares": {"O": 0.51, "Si": 0.01, "Hf": 0.0, "Ba": 0.0, "Tc": 0.49}, "threshold_shift_V": -3.001, "largest_force_left_eV_per_angstrom": 0.098, "dopants": {"Ba": {"effective_coordination_number": 3.93, "oxygen_bond_angstrom": 2.606, "share_of_its_oxygens_on_Si": 0.44, "share_of_its_oxygens_on_Hf": 0.0}, "Tc": {"effective_coordination_number": 3.86, "oxygen_bond_angstrom": 1.71, "share_of_its_oxygens_on_Si": 0.08, "share_of_its_oxygens_on_Hf": 0.25}}, "Si_O_Si_bridges": 46, "oxygens_on_one_Si": 4, "O_O_bonds": 0}, "structure_from_the_learned_potentials": {"cell_angstrom": [10.5, 10.5, 32.0], "elements": "O O O O Si Si O Si Si Si Si O O Si O O O O Si O O O Si O O O Si Si O Si Si Si Si O O O O Si O O O Si O Si O O O O Si O O O O O O Si Si O Si O O O O O Si O O O O Si O O Hf O O O O O O O O O O O O O O Hf O Hf O Hf O O Hf O O O O O Hf Hf O Hf O O O O O Hf O Hf Hf Hf O Hf O Hf O Hf O O O O O O Hf Hf Hf O Hf O O O Hf Hf Hf O O O O Hf Hf O O O O Ba O O O O O O O O O Tc O Tc Tc O O Tc O O O O O Tc O Ba O O Tc", "tags": "1110011010111111010010010010010001010111011110111000001101001110101001011121111211222112221122121211212122222221122212121212111222121121211211121111111111111111111111111111111", "positions_angstrom": [[1.837, 1.951, 12.394], [0.893, 6.337, 13.489], [2.133, 4.137, 13.732], [1.158, 9.436, 7.419], [10.282, 9.322, 8.225], [7.289, 5.66, 12.32], [3.939, 0.579, 13.41], [3.871, 9.848, 6.733], [1.304, 3.473, 12.534], [7.702, 5.45, 6.685], [3.477, 0.364, 9.528], [4.516, 6.721, 11.185], [0.588, 6.269, 10.863], [10.328, 6.581, 12.286], [4.654, 8.681, 12.977], [1.846, 4.082, 11.124], [6.388, 6.367, 6.485], [0.706, 10.256, 11.96], [8.786, 3.986, 9.078], [4.925, 8.612, 6.563], [10.315, 4.445, 9.263], [4.45, 1.598, 9.055], [5.206, 7.167, 7.246], [7.712, 9.93, 13.977], [5.641, 7.363, 8.811], [8.546, 9.056, 5.645], [4.78, 7.086, 12.749], [4.771, 2.083, 7.541], [7.656, 3.997, 5.95], [1.12, 5.0, 9.991], [1.164, 9.407, 5.807], [3.706, 4.853, 8.141], [9.131, 0.048, 6.048], [4.858, 4.91, 9.339], [3.899, 6.18, 7.206], [8.275, 3.484, 10.532], [9.299, 10.493, 7.678], [9.148, 2.674, 11.662], [6.122, 0.375, 12.062], [6.325, 6.763, 13.149], [9.624, 7.906, 7.765], [9.974, 9.401, 11.336], [3.625, 6.337, 13.601], [7.686, 0.211, 12.634], [3.983, 10.168, 10.887], [0.422, 7.996, 5.399], [2.022, 0.974, 9.881], [6.957, 6.022, 10.73], [5.548, 6.264, 9.997], [3.931, 3.467, 7.31], [6.352, 2.299, 7.409], [4.395, 0.877, 6.498], [0.125, 0.099, 5.342], [2.744, 9.601, 5.548], [8.229, 1.765, 12.602], [1.104, 1.106, 11.205], [9.46, 7.758, 6.129], [9.964, 8.121, 12.26], [7.792, 2.586, 6.756], [8.871, 6.288, 5.909], [6.805, 4.228, 12.714], [8.503, 10.039, 11.378], [8.883, 5.899, 12.535], [8.246, 1.367, 5.766], [4.716, 10.136, 12.319], [8.867, 2.793, 7.967], [10.226, 1.828, 10.751], [2.251, 5.004, 8.84], [7.91, 5.144, 8.29], [2.225, 5.713, 14.164], [3.472, 9.816, 8.321], [10.435, 9.246, 9.801], [1.911, 2.445, 21.43], [2.496, 5.919, 18.928], [1.507, 9.434, 26.656], [4.214, 9.783, 15.981], [6.777, 0.141, 17.134], [0.83, 7.648, 21.04], [6.09, 7.647, 20.942], [6.75, 5.936, 26.658], [0.682, 0.801, 21.016], [8.596, 4.231, 21.017], [1.822, 7.684, 24.839], [9.565, 9.439, 26.606], [9.561, 5.943, 26.613], [5.704, 2.236, 22.374], [8.46, 9.395, 22.962], [5.602, 0.686, 26.227], [4.352, 4.194, 24.646], [8.194, 5.94, 25.136], [5.743, 9.602, 22.437], [4.627, 7.725, 22.425], [4.352, 0.686, 24.641], [7.077, 4.188, 24.843], [7.225, 5.956, 21.314], [7.076, 0.688, 24.842], [3.214, 5.944, 22.901], [4.308, 5.946, 26.604], [8.479, 5.906, 23.004], [0.469, 9.473, 22.717], [5.606, 4.188, 26.23], [4.457, 0.642, 22.556], [7.076, 7.688, 24.845], [4.632, 4.196, 22.46], [1.825, 0.686, 24.838], [9.604, 0.688, 24.652], [9.564, 2.438, 26.607], [6.75, 9.438, 26.658], [1.822, 4.19, 24.833], [2.94, 9.436, 25.122], [4.309, 9.439, 26.596], [9.784, 0.715, 22.526], [1.866, 9.439, 21.23], [0.359, 0.686, 26.233], [9.603, 4.19, 24.653], [5.601, 7.687, 26.231], [4.096, 4.517, 17.225], [0.36, 4.187, 26.234], [4.444, 1.363, 18.126], [0.357, 7.685, 26.237], [8.214, 0.737, 21.174], [1.506, 5.933, 26.657], [8.584, 7.606, 21.097], [1.506, 2.44, 26.65], [3.208, 2.431, 23.021], [9.899, 9.426, 16.824], [7.35, 2.65, 21.236], [2.942, 5.938, 25.125], [8.192, 9.438, 25.135], [4.309, 2.439, 26.595], [9.923, 4.213, 22.548], [6.75, 2.438, 26.654], [6.275, 5.526, 15.854], [3.179, 9.431, 22.972], [8.194, 2.438, 25.133], [9.938, 7.651, 22.556], [2.941, 2.439, 25.12], [0.826, 4.139, 20.996], [0.492, 2.444, 22.885], [9.604, 7.685, 24.652], [0.551, 5.91, 22.777], [1.985, 5.921, 21.242], [7.386, 9.264, 21.166], [4.351, 7.686, 24.643], [8.91, 6.474, 16.721], [4.395, 7.195, 17.306], [5.955, 10.237, 19.737], [4.866, 3.03, 12.145], [7.471, 5.933, 19.123], [3.273, 4.112, 21.034], [6.07, 4.266, 20.996], [8.98, 3.916, 17.821], [1.979, 9.197, 14.528], [2.236, 5.761, 15.771], [1.048, 9.518, 19.138], [6.961, 2.185, 19.217], [8.627, 9.424, 19.268], [8.915, 5.557, 18.188], [9.976, 1.192, 18.35], [10.034, 10.018, 18.415], [5.366, 4.108, 16.141], [10.303, 5.997, 19.051], [3.27, 7.764, 20.976], [6.026, 0.914, 18.459], [4.669, 3.532, 14.668], [10.185, 3.565, 12.596], [8.467, 2.514, 22.995], [2.219, 1.163, 15.69], [3.204, 0.705, 21.002], [3.049, 10.421, 14.939], [1.862, 7.91, 17.256], [7.292, 8.325, 15.773], [6.34, 2.877, 16.791], [5.717, 5.97, 22.761], [2.837, 6.564, 17.374]]}, "structure_after_r2SCAN": {"cell_angstrom": [10.5, 10.5, 32.0], "elements": "O O O O Si Si O Si Si Si Si O O Si O O O O Si O O O Si O O O Si Si O Si Si Si Si O O O O Si O O O Si O Si O O O O Si O O O O O O Si Si O Si O O O O O Si O O O O Si O O Hf O O O O O O O O O O O O O O Hf O Hf O Hf O O Hf O O O O O Hf Hf O Hf O O O O O Hf O Hf Hf Hf O Hf O Hf O Hf O O O O O O Hf Hf Hf O Hf O O O Hf Hf Hf O O O O Hf Hf O O O O Ba O O O O O O O O O Tc O Tc Tc O O Tc O O O O O Tc O Ba O O Tc", "tags": "1110011010111111010010010010010001010111011110111000001101001110101001011121111211222112221122121211212122222221122212121212111222121121211211121111111111111111111111111111111", "positions_angstrom": [[1.85, 2.01, 12.386], [0.913, 6.361, 13.451], [2.122, 4.178, 13.774], [1.158, 9.436, 7.419], [10.282, 9.322, 8.225], [7.318, 5.681, 12.302], [3.978, 0.614, 13.39], [3.871, 9.848, 6.733], [1.302, 3.527, 12.565], [7.702, 5.45, 6.685], [3.472, 0.374, 9.528], [4.513, 6.734, 11.161], [0.598, 6.338, 10.815], [10.356, 6.634, 12.258], [4.674, 8.703, 12.941], [1.833, 4.153, 11.154], [6.388, 6.367, 6.485], [0.723, 10.309, 11.942], [8.786, 3.986, 9.078], [4.925, 8.612, 6.563], [10.31, 4.464, 9.275], [4.45, 1.598, 9.055], [5.206, 7.167, 7.246], [7.654, 9.914, 13.937], [5.641, 7.363, 8.811], [8.546, 9.056, 5.645], [4.792, 7.105, 12.726], [4.771, 2.083, 7.541], [7.656, 3.997, 5.95], [1.118, 5.037, 9.994], [1.164, 9.407, 5.807], [3.706, 4.853, 8.141], [9.131, 0.048, 6.048], [4.865, 4.91, 9.322], [3.899, 6.18, 7.206], [8.268, 3.477, 10.521], [9.299, 10.493, 7.678], [9.146, 2.704, 11.677], [6.138, 0.406, 12.003], [6.334, 6.772, 13.088], [9.624, 7.906, 7.765], [9.996, 9.442, 11.332], [3.634, 6.361, 13.564], [7.689, 0.22, 12.614], [3.974, 10.177, 10.882], [0.422, 7.996, 5.399], [2.028, 1.01, 9.873], [6.954, 5.998, 10.704], [5.546, 6.261, 9.993], [3.931, 3.467, 7.31], [6.352, 2.299, 7.409], [4.395, 0.877, 6.498], [0.125, 0.099, 5.342], [2.744, 9.601, 5.548], [8.253, 1.764, 12.606], [1.114, 1.166, 11.201], [9.46, 7.758, 6.129], [10.013, 8.176, 12.27], [7.792, 2.586, 6.756], [8.871, 6.288, 5.909], [6.896, 4.234, 12.713], [8.521, 10.062, 11.358], [8.908, 5.953, 12.454], [8.246, 1.367, 5.766], [4.747, 10.157, 12.294], [8.867, 2.793, 7.967], [10.236, 1.88, 10.749], [2.251, 5.004, 8.84], [7.91, 5.144, 8.29], [2.238, 5.768, 14.176], [3.472, 9.816, 8.321], [10.451, 9.256, 9.795], [1.966, 2.645, 21.396], [2.64, 6.139, 18.875], [1.581, 9.635, 26.628], [4.363, 9.797, 15.92], [6.898, 0.41, 17.05], [0.893, 7.855, 21.021], [6.158, 7.838, 20.902], [6.824, 6.137, 26.63], [0.732, 0.983, 20.974], [8.664, 4.418, 20.974], [1.896, 7.885, 24.811], [9.639, 9.64, 26.578], [9.635, 6.144, 26.585], [5.768, 2.427, 22.329], [8.524, 9.598, 22.916], [5.676, 0.887, 26.199], [4.426, 4.394, 24.618], [8.268, 6.14, 25.108], [5.805, 9.824, 22.355], [4.7, 7.925, 22.391], [4.426, 0.887, 24.613], [7.152, 4.389, 24.815], [7.291, 6.151, 21.286], [7.151, 0.888, 24.814], [3.292, 6.147, 22.884], [4.382, 6.147, 26.576], [8.55, 6.106, 22.962], [0.536, 9.68, 22.706], [5.68, 4.389, 26.202], [4.51, 0.852, 22.538], [7.15, 7.889, 24.817], [4.699, 4.395, 22.428], [1.899, 0.887, 24.81], [9.678, 0.889, 24.624], [9.638, 2.638, 26.579], [6.825, 9.639, 26.63], [1.896, 4.391, 24.805], [3.014, 9.636, 25.094], [4.383, 9.64, 26.568], [9.844, 0.91, 22.489], [1.932, 9.64, 21.233], [0.433, 0.887, 26.205], [9.677, 4.391, 24.625], [5.676, 7.888, 26.203], [4.198, 4.711, 17.196], [0.434, 4.388, 26.206], [4.5, 1.502, 17.976], [0.431, 7.886, 26.209], [8.27, 0.928, 21.103], [1.58, 6.134, 26.629], [8.654, 7.811, 21.052], [1.581, 2.641, 26.622], [3.272, 2.636, 22.98], [9.993, 9.558, 16.74], [7.414, 2.841, 21.215], [3.016, 6.138, 25.097], [8.266, 9.639, 25.107], [4.383, 2.639, 26.567], [9.984, 4.412, 22.518], [6.825, 2.638, 26.626], [6.303, 5.749, 15.73], [3.248, 9.631, 22.936], [8.268, 2.638, 25.105], [9.997, 7.855, 22.531], [3.015, 2.64, 25.092], [0.888, 4.349, 20.976], [0.554, 2.635, 22.842], [9.678, 7.886, 24.624], [0.619, 6.112, 22.764], [2.043, 6.124, 21.264], [7.454, 9.457, 21.13], [4.425, 7.887, 24.615], [9.018, 6.596, 16.643], [4.569, 7.34, 17.236], [5.993, 10.333, 19.601], [4.907, 3.057, 12.221], [7.593, 6.125, 19.042], [3.34, 4.33, 21.003], [6.142, 4.462, 20.965], [9.115, 4.074, 17.785], [2.079, 9.206, 14.515], [2.282, 5.926, 15.767], [1.104, 9.696, 19.075], [6.911, 2.368, 19.188], [8.685, 9.602, 19.161], [9.046, 5.716, 18.139], [10.063, 1.355, 18.233], [10.108, 10.184, 18.327], [5.447, 4.315, 16.082], [10.436, 6.183, 18.978], [3.339, 7.948, 20.95], [6.069, 1.069, 18.394], [4.704, 3.667, 14.651], [10.18, 3.597, 12.604], [8.529, 2.707, 22.952], [2.324, 1.148, 15.733], [3.27, 0.905, 20.968], [3.143, 10.428, 14.943], [2.07, 8.149, 17.198], [7.4, 8.5, 15.988], [6.49, 3.148, 16.715], [5.791, 6.17, 22.724], [2.989, 6.764, 17.333]]}, "run_times": ["melt and quench of 2 cells with the learned potential PET-MAD, 64 runs (175 atoms): 2,248 to 10,662 s each on 4 vCPUs (AMD EPYC, Intel Xeon).", "r²SCAN relaxation, 127 runs (175 atoms): 218 to 2,602 s each on 16 vCPUs (AMD EPYC, Intel Xeon).", "HSE06 single point, 2 runs (175 atoms): 895 to 1,028 s each on 16 vCPUs (AMD EPYC)."]}